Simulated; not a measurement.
{"formula": "ScSe2", "space_group": "C2/m", "property": "lattice thermal conductivity", "of": {"temperature_K": 300}, "method": {"name": "the phonons' Boltzmann equation with three-phonon, four-phonon and isotope scattering, and wave-like tunnelling between branches, on forces from r²SCAN", "program": "The DFT code, phono3py 4.13 and FourPhonon 1.3, with our own scripts for the force constants", "known_error": "In our test of r²SCAN near 300 K on 44 crystals that are bonded in three dimensions, it lay typically 13% above single crystals' measured values and 50% above polycrystals', and one in ten was off by a factor of 2."}, "notes": ["The conductivity is a mean over directions, for the perfect lattice as it is at 0 K, whether or not that survives to this temperature.", "The force constants were fitted to the forces in 244 randomly displaced supercells, with Born charges found by perturbation theory with r²SCAN.", "The strongest bonds set the cubic forces' share, which says little of a loosely held atom.", "The carriers' medians are weighted by the heat that each mode carries, and that of the free path needn't be the product of the other two. These medians follow whichever modes still carry the heat, so more scattering can raise them.", "The carriers' speed along a direction is only its part that way, and the figures that name no direction are of the mean.", "Branches are counted from the lowest at each wavevector.", "The phonons' mesh has 2,210 wavevectors, and a listed mode's share of the heat is that of all its equivalent wavevectors together. The modes nearest Γ also stand for the longer waves that the mesh misses, so their shares, and those of the lowest frequencies, depend on the mesh.", "Tunnelling between branches is in the conductivity, and is left out of the shares of the heat and of the medians.", "The grains' walls are taken to scatter every phonon. The values by axis within one grain have the bulk crystal's tunnelling.", "An element's sites are numbered in the order in which the structure lists them.", "Wavevectors q are in the reciprocal axes of the conventional cell."], "caution": "The crystal's structure or ground state is in some doubt; see the notes after the results.", "values": {"conductivity_W_per_m_K": 5.8, "conductivity_by_axis_W_per_m_K": {"a": 2.8, "b": 7.6, "c": 6.7}, "isotopically_pure_conductivity_W_per_m_K": 5.9, "conductivity_in_100_nm_grains_W_per_m_K": 3.9, "conductivity_by_axis_within_one_100_nm_grain_W_per_m_K": {"a": 1.5, "b": 5.4, "c": 4.9}, "frequency_below_which_heat_is_carried_in_100_nm_grains_cm-1": {"50%": 68, "90%": 165}, "percent_of_heat_by_the_lowest_three_branches_in_100_nm_grains": 57, "lattice_thermal_diffusivity_mm2_per_s": 3.6, "isochoric_heat_capacity_MJ_per_m3_K": 1.6, "heat_carriers": {"median_free_path_nm": 30, "median_speed_km_per_s": 2.2, "median_lifetime_ps": 14, "percent_of_heat_capacity_that_carries_half_the_heat": 2.5}, "heat_carriers_along_the_best_direction": {"median_speed_km_per_s": 1.8, "median_lifetime_ps": 11, "percent_of_heat_capacity_that_carries_half_the_heat": 2.2}, "heat_carriers_along_the_worst_direction": {"median_speed_km_per_s": 1.5, "median_lifetime_ps": 35, "percent_of_heat_capacity_that_carries_half_the_heat": 0.28}, "frequency_below_which_heat_is_carried_cm-1": {"50%": 51, "90%": 140}, "percent_of_heat_by_frequency_cm-1": {"0 to 20": 12, "20 to 40": 25, "40 to 60": 21, "60 to 80": 13, "80 to 100": 11, "100 to 120": 6, "120 to 140": 3, "140 to 160": 2, "160 to 180": 3, "over 180": 5}, "percent_of_heat_by_branch": {"1": 24, "2": 25, "3": 19, "4": 6, "5": 6, "6": 5, "7 to 18": 14}, "modes_that_carry_the_most_heat": [{"branch": 2, "at": "q = (1/5, 1/17, 0)", "equivalent_wavevectors": 4, "frequency_cm-1": 18, "speed_km_per_s": 2.5, "lifetime_ps": 190, "percent_of_heat": 1.9}, {"branch": 3, "at": "q = (1/5, 0, 0)", "equivalent_wavevectors": 2, "frequency_cm-1": 19, "speed_km_per_s": 4.0, "lifetime_ps": 130, "percent_of_heat": 1.7}, {"branch": 3, "at": "q = (0, 1/17, 0)", "equivalent_wavevectors": 2, "frequency_cm-1": 23, "speed_km_per_s": 4.5, "lifetime_ps": 89, "percent_of_heat": 1.6}, {"branch": 2, "at": "q = (0, 0, 1/13)", "equivalent_wavevectors": 2, "frequency_cm-1": 11, "speed_km_per_s": 2.2, "lifetime_ps": 380, "percent_of_heat": 1.5}, {"branch": 3, "at": "q = (0, 1/17, 1/13)", "equivalent_wavevectors": 4, "frequency_cm-1": 31, "speed_km_per_s": 4.5, "lifetime_ps": 38, "percent_of_heat": 1.2}, {"branch": 3, "at": "q = (1/5, 1/17, −1/13)", "equivalent_wavevectors": 4, "frequency_cm-1": 31, "speed_km_per_s": 4.0, "lifetime_ps": 44, "percent_of_heat": 1.0}, {"branch": 1, "at": "q = (0, 0, 1/13)", "equivalent_wavevectors": 2, "frequency_cm-1": 10, "speed_km_per_s": 2.5, "lifetime_ps": 180, "percent_of_heat": 0.9}, {"branch": 1, "at": "q = (1/5, 0, 0)", "equivalent_wavevectors": 2, "frequency_cm-1": 9, "speed_km_per_s": 2.0, "lifetime_ps": 280, "percent_of_heat": 0.9}], "heat_capacity_weighted_anharmonic_linewidth_percent_of_frequency": 1.5, "cubic_forces_at_classical_thermal_displacements_percent_of_harmonic": 20, "four_phonon_percent_of_heat_carrying_phonons_scattering": 8, "tunnelling_percent_of_conductivity": 2}, "structure": {"cell": {"a": 14.258, "b": 3.891, "c": 5.368, "beta": 99.61}, "sites": [["Sc", "4i", 0.1761, 0, 0.2168], ["Se", "4i", 0.1872, 0, 0.7228], ["Se", "4i", 0.459, 0, 0.7884]], "relaxed_in": "r²SCAN", "starting_structure": "a calculated one from the Alexandria database"}, "ground_state": {"method": "r²SCAN", "program": "dft", "energy_above_hull_meV_per_atom": 58, "magnetic_order": "none"}, "notes_on_the_results": {"notes": ["The conductivity would be 10% higher without four-phonon scattering, and 2% lower in the relaxation-time approximation.", "Our own correction for the longest sound waves, which phono3py's mesh samples poorly, gives 8% of the conductivity.", "Tunnelling isn't calculated again for the mean values without four-phonon scattering, with one isotope of each element and in grains, but is held at 0.13 W/(m K).", "By the fitted force constants, the lowest optical mode at Γ is 63 cm⁻¹, moving the atoms mostly along b, with 80% of its kinetic energy on Se (59% on Se2 and 21% on Se1) and 20% on Sc; and the lowest mode of the waves that double the cell, at the zone-boundary point q = (1, 0, 0), is 35 cm⁻¹, moving the atoms mostly along c, with 65% of its kinetic energy on Se (54% on Se1 and 12% on Se2) and 35% on Sc. Under 40 cm⁻¹ the fit can be off by tens of cm⁻¹, and can hide a weak instability.", "A separate calculation of its harmonic spectrum, by frozen waves, found no imaginary mode at its own wavevectors.", "The remaining notes are on the crystal's structure and ground state.", "In r²SCAN, a gap as narrow as this crystal's is often half the real one, or less."]}, "run_times": {"this_property": ["Drawing of randomly displaced supercells: 1 s on 4 vCPUs (AMD EPYC).", "r²SCAN single point, 224 runs: from 7 s (18 atoms, 45 k-points) to 49 s (30 atoms, 4×4×4 k-mesh) on 16 vCPUs (AMD EPYC), summing to 73 min.", "r²SCAN single point, 24 runs (18 atoms, 36 k-points): 21 to 35 s each on 4 vCPUs (AMD EPYC), summing to 12 min.", "r²SCAN DFPT permittivity and Born charges with their ground state (6 atoms, 162 k-points, further k-points of its own for the field's response): 27 s on 16 vCPUs (AMD EPYC).", "phono3py and FourPhonon, phonon Boltzmann transport with three-phonon scattering and randomly sampled four-phonon processes, after a fit of force constants to given forces (6 atoms, 2,210 three-phonon q-points): 4.5 min on 16 vCPUs (AMD EPYC).", "Together these used 21 vCPU-hours."]}}